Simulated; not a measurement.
{"material": "amorphous Nb₀.₉Hf₀.₁O₂.₄₅ on Ge₇Sn", "family": "amorphous insulators on silicon, germanium and other cubic channels", "design": {"channel": "Ge7Sn", "host": "Nb", "guest": "Hf", "share": 0.1, "nitrogen": 0}, "what": "one cell of amorphous Nb₀.₉Hf₀.₁O₂.₄₅", "formula": "Hf3Nb26O71", "method": "Quenched from the melt with the learned potential PET-MAD, which also gave the vibrations, and relaxed with its cell in r²SCAN (our DFT code). The gap with vibrations is from one snapshot, so its difference from the gap at rest is noisy. A gap is at Γ. It passes over one filled level for every 20 anions, and up to as many empty ones that are spread over fewer than ten atoms. The number of empty levels that are passed over is 0 in r²SCAN, 0 in HSE06, and in dielectric-dependent PBE0 0 at rest and 1 in the snapshot. So those four gaps may not all end on the same level. With no empty level passed over in each, and the same filled ones, the gaps would be 3.48, 4.50, 5.16 and 4.77 eV. Our DFT code is version 0.2.0, and VASP is version 6.6.1, in our patched build r10. PET-MAD gives forces in two ways, as the gradient of its energy and by a quicker direct prediction, which needn't agree with it. This cell was quenched with the gradient, and the glasses in the method's own check against measurements with the direct forces. The optical permittivity is from r²SCAN in VASP.", "check_against_measurements": {"summary": "This method failed its check, against internal photoemission from one group on 12 channels and photoemission from seven groups on silicon. Between channels, a change in the insulator's conduction edge over the channel's valence edge was 0.68 eV off (root mean square), where 0.5 was allowed and predicting no change gives 0.70. A change of insulator was 0.69 eV off for electrons, against 0.64, and 0.87 for holes, against 0.92. Without silica, both were about twice as far off as predicting no change. Against internal photoemission, the conduction edges of insulators other than silica lay 0.5 eV too low on silicon, on average, and 0.5 eV too high on germanium. Barriers for holes were 0.7 eV too high on average, and Al₂O₃'s and HfO₂'s on silicon 0.9 to 2.3 eV too high. Nine of the alloy channels weren't compared, SiGe among them. The channel's gap, which the barrier for electrons subtracts, is unchecked, as are the density, the permittivity and the bonds.", "properties": {}}, "caveats": ["By our own rule, a cell is partly crystallised if its cations' strongest Bragg peak is over half a perfect crystal's. Glassy ones have 0.15 to 0.4 of it, and some lie between.", "The hybrid's gaps of these glasses can miss those of real films by about 2 eV either way. Silica's is 9.9 eV against a measured 8.9 (Afanas'ev and Stesmans, 2000)."], "quench_ps": 13.8, "partly_crystallised": false, "density_g_cm3": 4.265, "optical_permittivity_zz": 4.194, "gap_ev": {"r2scan": 3.48, "hse06": 4.497, "dielectric_dependent_pbe0": 5.156, "dielectric_dependent_pbe0_with_vibrations": 4.963}, "cations": {"Hf": {"anions_around": 6.0, "median_bond_angstrom": 2.108}, "Nb": {"anions_around": 5.308, "median_bond_angstrom": 1.944}}, "largest_force_left_ev_angstrom": 0.028, "structure_from_learned_potential": {"lattice_angstrom": [[11.774, 0.0, 0.0], [0.0, 11.774, 0.0], [0.0, 0.0, 11.774]], "sites_fractional": [["Hf", 0.3872, 0.8426, 0.5967], ["Nb", 0.6215, 0.2456, 0.336], ["Hf", 0.5832, 0.6297, 0.1042], ["Nb", 0.8286, 0.0714, 0.6845], ["Nb", 0.0937, 0.4737, 0.4926], ["O", 0.8644, 0.7412, 0.866], ["O", 0.4401, 0.8857, 0.2484], ["Nb", 0.8774, 0.046, 0.103], ["O", 0.8781, 0.6603, 0.117], ["O", 0.9072, 0.9208, 0.713], ["O", 0.7795, 0.6173, 0.4086], ["O", 0.5208, 0.5437, 0.8594], ["O", 0.4449, 0.4497, 0.638], ["Nb", 0.2363, 0.842, 0.8402], ["O", 0.2354, 0.1825, 0.9943], ["O", 0.2069, 0.8198, 0.287], ["O", 0.7104, 0.0926, 0.5853], ["O", 0.4454, 0.1675, 0.0885], ["O", 0.0917, 0.3359, 0.5798], ["O", 0.8078, 0.7348, 0.605], ["O", 0.6345, 0.7565, 0.7759], ["O", 0.6277, 0.8284, 0.4151], ["Nb", 0.4176, 0.4682, 0.2465], ["O", 0.5335, 0.272, 0.4885], ["Nb", 0.5414, 0.0012, 0.7686], ["O", 0.2799, 0.0786, 0.2437], ["Nb", 0.7834, 0.8014, 0.7472], ["Nb", 0.3926, 0.5769, 0.5405], ["O", 0.9685, 0.5584, 0.9578], ["O", 0.5413, 0.7388, 0.9881], ["O", 0.645, 0.1838, 0.1842], ["O", 0.1117, 0.9775, 0.7906], ["O", 0.8954, 0.1874, 0.1692], ["O", 0.9935, 0.1871, 0.3785], ["O", 0.102, 0.7682, 0.8903], ["Nb", 0.1374, 0.0794, 0.9142], ["Nb", 0.8341, 0.7982, 0.1998], ["O", 0.7888, 0.4664, 0.7824], ["O", 0.8077, 0.9781, 0.4275], ["O", 0.6262, 0.3156, 0.7178], ["Nb", 0.8606, 0.4842, 0.0553], ["O", 0.9244, 0.8575, 0.0631], ["O", 0.125, 0.2474, 0.1744], ["O", 0.0167, 0.7815, 0.5618], ["O", 0.5325, 0.6088, 0.2747], ["Nb", 0.9209, 0.6874, 0.484], ["Nb", 0.6503, 0.9785, 0.4712], ["Nb", 0.4932, 0.685, 0.8394], ["O", 0.9286, 0.4227, 0.1846], ["O", 0.4284, 0.6883, 0.6766], ["Nb", 0.3, 0.1971, 0.1392], ["O", 0.3935, 0.487, 0.409], ["O", 0.4528, 0.5214, 0.1017], ["Nb", 0.6342, 0.6705, 0.387], ["O", 0.7574, 0.0886, 0.0063], ["O", 0.4107, 0.9067, 0.7703], ["O", 0.007, 0.0643, 0.9966], ["O", 0.1221, 0.2018, 0.8031], ["O", 0.5483, 0.3764, 0.2746], ["Nb", 0.1572, 0.6736, 0.2575], ["Nb", 0.3204, 0.9346, 0.3154], ["O", 0.8398, 0.3523, 0.9726], ["O", 0.2464, 0.9582, 0.9517], ["O", 0.3277, 0.3382, 0.2081], ["O", 0.6912, 0.7293, 0.2117], ["O", 0.5507, 0.0404, 0.9227], ["Nb", 0.6062, 0.1565, 0.0307], ["O", 0.2745, 0.5775, 0.2436], ["Nb", 0.0041, 0.2899, 0.252], ["O", 0.327, 0.264, 0.6594], ["O", 0.9522, 0.077, 0.5837], ["O", 0.7075, 0.5249, 0.0643], ["O", 0.179, 0.0812, 0.6002], ["O", 0.5589, 0.6073, 0.5055], ["O", 0.771, 0.9463, 0.1815], ["O", 0.5487, 0.929, 0.5995], ["O", 0.9612, 0.543, 0.5495], ["O", 0.225, 0.8433, 0.6699], ["O", 0.0818, 0.9557, 0.4485], ["Nb", 0.7491, 0.3348, 0.8289], ["Nb", 0.4934, 0.2994, 0.6347], ["Hf", 0.0699, 0.9364, 0.6239], ["O", 0.2252, 0.5358, 0.5519], ["O", 0.975, 0.9946, 0.2415], ["O", 0.9097, 0.7817, 0.3393], ["O", 0.5814, 0.0795, 0.3798], ["O", 0.0973, 0.6891, 0.1137], ["O", 0.8376, 0.2045, 0.7706], ["O", 0.0643, 0.622, 0.3813], ["Nb", 0.9825, 0.7174, 0.9886], ["Nb", 0.1783, 0.2223, 0.656], ["O", 0.6253, 0.283, 0.9466], ["Nb", 0.9603, 0.0315, 0.3916], ["O", 0.3524, 0.9528, 0.4686], ["O", 0.4976, 0.1347, 0.7107], ["O", 0.3569, 0.7218, 0.4782], ["O", 0.0856, 0.3962, 0.3547], ["O", 0.33, 0.725, 0.8808], ["O", 0.7584, 0.2804, 0.3729], ["O", 0.7124, 0.9644, 0.7652]]}, "structure_after_r2scan": {"lattice_angstrom": [[11.419, 0.149, 0.191], [0.149, 11.666, -0.045], [0.191, -0.045, 11.95]], "sites_fractional": [["Hf", 0.405, 0.8482, 0.5931], ["Nb", 0.6353, 0.2649, 0.3291], ["Hf", 0.5754, 0.618, 0.1023], ["Nb", 0.8399, 0.0792, 0.6807], ["Nb", 0.0812, 0.4757, 0.5089], ["O", 0.8666, 0.7347, 0.8564], ["O", 0.4298, 0.8938, 0.2501], ["Nb", 0.8739, 0.0332, 0.1086], ["O", 0.8601, 0.6483, 0.0852], ["O", 0.9179, 0.922, 0.7083], ["O", 0.7776, 0.6571, 0.3983], ["O", 0.5415, 0.5429, 0.8414], ["O", 0.4551, 0.4569, 0.6337], ["Nb", 0.2406, 0.8458, 0.8302], ["O", 0.2115, 0.1791, 0.0169], ["O", 0.206, 0.8063, 0.2874], ["O", 0.728, 0.0974, 0.5763], ["O", 0.4289, 0.1577, 0.0975], ["O", 0.0959, 0.3363, 0.5917], ["O", 0.8076, 0.7395, 0.6093], ["O", 0.6274, 0.7931, 0.7823], ["O", 0.5996, 0.8379, 0.4142], ["Nb", 0.3959, 0.4735, 0.2485], ["O", 0.5662, 0.2824, 0.4917], ["Nb", 0.5473, 0.0035, 0.7733], ["O", 0.2626, 0.0752, 0.2592], ["Nb", 0.7908, 0.8117, 0.7459], ["Nb", 0.3843, 0.5808, 0.5413], ["O", 0.9885, 0.5439, 0.9483], ["O", 0.5383, 0.7262, 0.9861], ["O", 0.6348, 0.1947, 0.1833], ["O", 0.1183, 0.9824, 0.7848], ["O", 0.8849, 0.1734, 0.173], ["O", 0.9642, 0.1705, 0.3784], ["O", 0.1044, 0.7668, 0.8787], ["Nb", 0.1347, 0.0797, 0.9163], ["Nb", 0.836, 0.7802, 0.1878], ["O", 0.7909, 0.473, 0.856], ["O", 0.824, 0.9465, 0.433], ["O", 0.6483, 0.3347, 0.7192], ["Nb", 0.8554, 0.4675, 0.0294], ["O", 0.9145, 0.8491, 0.0576], ["O", 0.1069, 0.2526, 0.2026], ["O", 0.0076, 0.8075, 0.5298], ["O", 0.506, 0.6196, 0.2678], ["Nb", 0.9208, 0.6926, 0.4752], ["Nb", 0.663, 0.9815, 0.4685], ["Nb", 0.5031, 0.6855, 0.8331], ["O", 0.9252, 0.4208, 0.1647], ["O", 0.4428, 0.6918, 0.6693], ["Nb", 0.2772, 0.1941, 0.1584], ["O", 0.3764, 0.4923, 0.4108], ["O", 0.4417, 0.5097, 0.102], ["Nb", 0.6151, 0.6831, 0.3731], ["O", 0.7387, 0.0629, 0.0243], ["O", 0.4035, 0.9198, 0.7606], ["O", 0.9935, 0.0565, 0.9874], ["O", 0.1395, 0.2065, 0.8101], ["O", 0.543, 0.3871, 0.2838], ["Nb", 0.129, 0.6779, 0.2549], ["Nb", 0.308, 0.9322, 0.3305], ["O", 0.8412, 0.3131, 0.9848], ["O", 0.2457, 0.9576, 0.948], ["O", 0.3198, 0.332, 0.2261], ["O", 0.6828, 0.7187, 0.2048], ["O", 0.538, 0.0333, 0.9264], ["Nb", 0.5904, 0.1476, 0.0379], ["O", 0.2449, 0.5662, 0.2411], ["Nb", 0.9681, 0.2976, 0.2659], ["O", 0.3464, 0.267, 0.6564], ["O", 0.9691, 0.0773, 0.5808], ["O", 0.6989, 0.4993, 0.0707], ["O", 0.1979, 0.0847, 0.6058], ["O", 0.5599, 0.5989, 0.4866], ["O", 0.7761, 0.9319, 0.2043], ["O", 0.5654, 0.9385, 0.6033], ["O", 0.9497, 0.5557, 0.5669], ["O", 0.231, 0.8375, 0.6614], ["O", 0.1201, 0.9687, 0.4393], ["Nb", 0.7475, 0.3278, 0.8479], ["Nb", 0.5151, 0.3089, 0.6353], ["Hf", 0.0869, 0.9413, 0.616], ["O", 0.2175, 0.5407, 0.5675], ["O", 0.9932, 0.9857, 0.2344], ["O", 0.9505, 0.7529, 0.3], ["O", 0.6123, 0.0938, 0.3791], ["O", 0.0879, 0.6926, 0.1061], ["O", 0.849, 0.211, 0.771], ["O", 0.067, 0.6136, 0.4003], ["Nb", 0.9864, 0.7017, 0.9736], ["Nb", 0.1938, 0.2264, 0.663], ["O", 0.6161, 0.2689, 0.9437], ["Nb", 0.9763, 0.015, 0.3834], ["O", 0.3671, 0.9597, 0.4712], ["O", 0.5236, 0.1455, 0.7202], ["O", 0.3607, 0.7275, 0.4771], ["O", 0.0364, 0.3936, 0.38], ["O", 0.3349, 0.7237, 0.8699], ["O", 0.7813, 0.3138, 0.3355], ["O", 0.7238, 0.982, 0.7683]]}, "run_times": ["r²SCAN and HSE06 on the channel's crystal in our DFT code (8 atoms): 55 s on 16 vCPUs (Intel Xeon).", "melt and quench of the insulator on the channel with PET-MAD, 10 runs (235 atoms): 581 to 1,154 s each on 16 vCPUs (AMD EPYC, Intel Xeon).", "r²SCAN relaxation of the stack in our DFT code, 10 runs (235 atoms): 431 to 1,075 s each on 16 vCPUs (AMD EPYC, Intel Xeon).", "melt, quench and vibrations of the glass with PET-MAD, on its energy's gradient, 6 runs (100 atoms): 2,597 to 3,628 s each on 4 vCPUs (AMD EPYC, Intel Xeon).", "r²SCAN relaxation of the glass in our DFT code, 6 runs (100 atoms): 145 to 1,783 s each on 16 vCPUs (AMD EPYC, Intel Xeon).", "levels of the glass in our DFT code, once with HSE06 and twice with dielectric-dependent PBE0, 6 runs (100 atoms): 257 to 800 s each on 16 vCPUs (AMD EPYC, Intel Xeon)."]}